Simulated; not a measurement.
{"formula": "Bi2WO6", "space_group": "Pca2_1", "property": "point defect", "of": {"defect": "Cl on O's site", "site": ["O", "4a", 0.0701, 0.1422, 0.6092]}, "method": {"name": "r²SCAN supercell at one k-point, searched from several starting structures in PBEsol, relaxed in VASP, given its energies by single points in our DFT code, corrected for its size, and set against HSE06's band edges", "program": "VASP 6.6.1 for the supercells' structures, with our DFT code for their energies, our DFT code for the band edges and the permittivity, and pydefect 0.10.1 for the correction", "known_error": "Twenty donors' levels were 0.15 eV from measured ones on average, but the seven deeper than 0.1 eV were 0.4 off and the worst 1.4; formation energies were 0.5 eV off for Schottky and Frenkel pairs, nearly all in halides, and a like calculation of neutral oxygen vacancies was 0.8 eV off. All those tests but the oxygen vacancies' had VASP's energies for the supercells, and not our DFT code's. The cells weren't relaxed again in our DFT code, which would usually change the energies only slightly."}, "notes": ["Only the nearest neighbours are listed, so longer bonds may be left out. In such a compound of Bi and W, HSE06's gap may be too wide as well as too narrow, and the levels' depths err with it. The edges' error also passes into the formation energies of charged states, and of those with a shallow or localised carrier."], "caution": "Some of these results are doubtful; see the notes after them.", "structure": {"cell": {"a": 5.48, "b": 16.569, "c": 5.5}, "sites": [["Bi", "4a", 0.0228, 0.0768, 0], ["Bi", "4a", 0.0242, 0.5768, 0.4917], ["W", "4a", -0.0042, 0.7503, 0.0297], ["O", "4a", 0.0701, 0.1422, 0.6092], ["O", "4a", 0.0755, 0.643, 0.0977], ["O", "4a", 0.2149, 0.7694, 0.7952], ["O", "4a", 0.2283, 0.2688, 0.8498], ["O", "4a", 0.2356, 1.0003, 0.2863], ["O", "4a", 0.2352, 0.5005, 0.7766]], "relaxed_in": "r²SCAN", "starting_structure": "a measured one from the Crystallography Open Database"}, "values": {"host_band_gap_eV": 3.35, "stable_charges": null, "transition_levels": [{"charges": "+1/0", "above_valence_band_eV": null, "below_conduction_band_eV": null}], "formation_energy_with_fermi_level_at_valence_band_top_eV": {"+1": -1.16, "0": null}, "formation_energy_with_fermi_level_in_mid_gap_eV": 0.52, "growth_for_these_energies": {"favours_the_defect": "most", "chemical_potentials_from_elements_at_0_K_eV": {"Cl": -1.81, "O": -2.43}, "in_equilibrium_with": ["elemental Bi", "solid Bi₂W₂O₉ from the Materials Project", "solid BiOCl from the Materials Project"]}}, "ground_state": {"method": "r²SCAN", "program": "our DFT code", "energy_above_hull_meV_per_atom": 0, "magnetic_order": "none"}, "notes_on_the_results": {"notes": ["Charges from +1 to −1 were calculated, in a supercell of 144 atoms whose images lie 11.0 Å apart. There, at one mean-value k-point, away from Γ, VASP relaxed eleven defect structures with PBEsol, and then, with r²SCAN, the best at each charge that the defect held. A relaxation stops, often at its first step in the second functional, once it is predicted to gain under 4 meV more in the first or 8 meV in the second, and that gain is counted. One that runs out of steps may have up to 50 meV left. The size correction (after Kumagai and Oba) uses a static permittivity of 34 to 49 by axis. Of three sites it is on the one that is lowest at a charge of +1, by 0.55 and 0.61 eV in PBEsol. Its other charges were started only there, and on another site its levels may differ. Of the six sites that O has, only three were calculated.", "Aligned by the mean electrostatic potential, HSE06's valence-band top lies 0.54 eV below r²SCAN's, and its conduction-band bottom 0.33 eV above r²SCAN's, whose gap is 2.48 eV with the supercell's settings. These values leave out spin–orbit coupling, which narrows the ground state's gap by 0.03 eV. Unless it is said below, a deep level stays put while those edges move, so its depth changes by that edge's shift.", "The formation energies and levels are from single points in our DFT code with r²SCAN, at the same k-point, on the structures that VASP relaxed: the perfect cell's and the defect's at charges of +1, 0 and −1. The elements' energies are our DFT code's too, as the chemical potentials are. The structures, the spins, the orbitals that decide which states count and the trapped electron's binding are VASP's. So are r²SCAN's own gap and band edges above.", "The level (+1/0) isn't settled: at a charge of 0, the search for a trapped electron found only one that has at most a quarter of its orbital on any one atom, and whose depth this method can't give. Such a carrier can still be a small polaron that one atom shares with its neighbours. By r²SCAN or r²SCAN+rVV10, with the self-interaction taken out, most that we examined had over two thirds of their orbital on seven atoms. At a charge of −1 the electron has a wide orbital made of the band's own states, so that electron's energy is counted from the conduction-band bottom, and moves with it from r²SCAN to HSE06.", "At a charge of +1, it has 1 W at 2.44 Å, 5 O at 2.83 to 2.94 Å and 2 Bi at 2.84 to 2.87 Å, where O had 1 W at 1.87 Å, 2 Bi at 2.42 to 2.55 Å and 5 O at 2.64 to 3.08 Å, and lies 0.6 Å off the site. At a charge of −1, it has 1 W at 2.46 Å, 2 Bi at 2.83 to 2.87 Å and 8 O at 2.84 to 3.00 Å, where O had 1 W at 1.87 Å, 2 Bi at 2.42 to 2.55 Å and 7 O at 2.63 to 3.08 Å, and lies 0.6 Å off the site.", "At a charge of −1 the extra electrons spread widely from each of the search's usual starting structures that settled in PBEsol, whose conduction band lies too low. So three distorted starting structures were relaxed again at a k-point where that band lies 0.37 eV higher. None gave a settled structure with those electrons localised in the gap. A DX centre isn't ruled out.", "These further numbers aren't settled. A state at a charge of 0 isn't counted, since a carrier might trap itself more deeply. If it is counted, then by r²SCAN's own states, at +1, 0 and −1, (+1/−1) lies 0.19 eV below the conduction-band bottom, and the metastable (+1/0) lies 0.18 eV below the conduction-band bottom. A carrier in a wide orbital is counted from its band edge there, and moves with it from r²SCAN to HSE06. The energy of an electron in a wide orbital depends on the cell. At its one k-point, the perfect crystal's lowest empty level lies 0.06 eV above the conduction-band bottom. At a charge of 0 the search for a trapped electron found one that is bound by 0.54 eV, but only 20% of it lies on its leading atom. The distortion that traps the electron costs 0.52 eV, so that its light would peak at 2.30 eV.", "Whether a charge more negative than 0 is stable isn't known, since that turns on an energy that this method can't give.", "These numbers aren't settled, and are only for information. The charges that came out stable are +1 and −1. With the Fermi level at the valence-band top, the formation energy came out at 2.17 eV or less at a charge of 0 and 5.17 eV at −1. A bound isn't a run's energy, but that of the next charge with a weakly bound carrier added. Counted from the valence-band top, the runs put the level (+1/−1) at 3.16 eV.", "Cl₂ and O₂ are taken as no richer than at 1000 K and 1 bar, and all else is at 0 K. With the Fermi level less than 1.16 eV above the valence-band top its energy is below zero, so it would form until it had pushed the Fermi level back. The supercell's shape and volume were held, and the strain around this Cl reaches its images, so the formation energies may be too high or too low.", "The remaining notes are on the crystal's structure and ground state.", "Without spin–orbit coupling, a wide gap in r²SCAN of an oxide of Bi is typically within about 10% of the measured edge of absorption."]}, "run_times": {"this_property": ["Our DFT code, r²SCAN single point, 5 runs: from 54 s (36 atoms, 18 k-points) to 3.5 min (144 atoms, 1 k-point, spin-polarised) on 4 vCPUs (Intel Xeon), summing to 8.4 min.", "Our DFT code, HSE06 single point with band energies (36 atoms, 18 k-points, bands at 1 k-point): 3.6 min on 16 vCPUs (AMD EPYC).", "Our DFT code, r²SCAN single point with band energies (36 atoms, 36 k-points, bands at 4 k-points): 41 s on 4 vCPUs (AMD EPYC).", "Our DFT code, r²SCAN DFPT Γ-point phonons, permittivity and Born charges with their ground state (36 atoms, 32 k-points, further k-points of its own for the field's response): 10 s on one H100 GPU.", "pydefect, finite-size charge corrections, 14 runs: 2 to 6 s each on 4 vCPUs (Intel Xeon), summing to 34 s.", "Its runs, timed or not, include those on the perfect crystal, and any on an element, but not those behind its hull of competing phases."]}}